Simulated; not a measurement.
{"formula": "Ti6FeSn2", "space_group": "P-62m", "property": "orbital make-up of the electronic states", "method": {"name": "r²SCAN, with Löwdin's projections of the states", "program": "our DFT code", "known_error": "In our tests on 61 crystals, our DFT code and VASP agreed within 0.05 eV on a centre and 1 point on a share nine times in ten, but another choice of orbitals often changes a share by 10 to 60% of itself, and typically moves a centre by 0.1 eV, or by 0.3 for an early metal's d and 0.7 for a metal's p."}, "notes": ["Our DFT code projects the states on free atoms' orbitals, made orthogonal by Löwdin's method, and our own script averages over energy, so counts and shares are approximate.", "A shell's centre is the mean energy of the middle 80% of its filled states, over all its element's atoms, and its marks are the means around their 10% and 90% points. Its count includes its share of the bonds, so a formally empty shell has one too.", "Energies are from the Fermi level, and states are counted down to −12 eV, or −17 for Ti 3d, Sn 5s and Sn 5p. A shell may have gaps between its marks, so its centre is a mean and needn't be a level. Weight in a distant band can pull a mark far out, and the centre too.", "Densities of states are of both spins, and are converged to about 5%, except beside narrow peaks and in dips. Those at the Fermi level are averaged over about 0.1 eV, so beside a steep edge they take in its tail.", "The rest of the states lies in shells that aren't named, such as most elements' outer s, or in no orbital, as between the atoms. Most metals' empty p shells aren't projected on, so their neighbours' counts and shares take in part of that weight.", "These states are calculated without spin–orbit coupling, which would split Sn 5p.", "The remaining notes are on the crystal's structure and ground state.", "r²SCAN puts the magnetic metals Cr, Fe and Co too low in energy beside many of their compounds, so one that has been made can seem unstable, most of all where that element is among its competing phases.", "r²SCAN can give a metal moments that are too large, or that the real one lacks, and can choose the wrong order."], "caution": "The crystal's structure or ground state is in some doubt; see the notes after the results.", "values": {"filled_shells": {"Ti 3d": {"electrons_per_atom": 2.9, "centre_eV": -1.37, "lower_mark_eV": -3.3, "upper_mark_eV": -0.3}, "Fe 3d": {"electrons_per_atom": 6.9, "centre_eV": -2.1, "lower_mark_eV": -3.0, "upper_mark_eV": -0.9}, "Sn 5s": {"electrons_per_atom": 1.4, "centre_eV": -8.02, "lower_mark_eV": -9.6, "upper_mark_eV": -4.2}, "Sn 5p": {"electrons_per_atom": 3.2, "centre_eV": -3.01, "lower_mark_eV": -5.5, "upper_mark_eV": -1.3}}, "states_at_the_fermi_level_per_eV_per_atom": 0.6, "mean_states_per_eV_per_atom_in_ranges_from_the_fermi_level": {"−1.5 to 0 eV": 1.04, "−0.3 to 0 eV": 0.96, "0 to 0.3 eV": 0.58, "0 to 1.5 eV": 1.01}, "shares_at_the_fermi_level_percent": {"Ti 3d": 79, "Fe 3d": 10, "Sn 5p": 4, "the rest": 7}, "states_at_the_fermi_level_per_eV_per_atom_of_its_element": {"Ti 3d": 0.71, "Fe 3d": 0.54, "Sn 5s": 0.006, "Sn 5p": 0.1}}, "structure": {"cell": {"a": 7.562, "c": 3.187}, "sites": [["Ti", "3f", 0.3775, 0, 0], ["Ti", "3g", 0.7589, 0, 0.5], ["Fe", "1a", 0, 0, 0], ["Sn", "2d", "1/3", "2/3", 0.5]], "relaxed_in": "r²SCAN", "starting_structure": "a calculated one from the Open Quantum Materials Database"}, "ground_state": {"method": "r²SCAN", "program": "our DFT code", "energy_above_hull_meV_per_atom": 52, "magnetic_order": "ferrimagnetic"}, "notes_on_the_results": {"notes": ["Within 1.5 eV of the Fermi level the density of states, per eV and atom and averaged over about 0.1 eV, is highest (1.37) at −0.50 eV. Within 1.5 eV of the Fermi level it is lowest (0.57) at +0.10 eV.", "The remaining notes are on the crystal's structure and ground state.", "In its magnetic order, a distortion shifts atoms by up to 0.03 Å, which is averaged out in the structure that is given."]}, "run_times": {"this_property": ["Our DFT code, r²SCAN single point with density of states (36 atoms, 180 k-points, 1,089-point k-mesh for the density of states, spin-polarised): 35 min on 16 vCPUs (AMD EPYC)."]}}